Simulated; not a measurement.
{"formula": "CoAsO4", "space_group": "I4_1md", "property": "large polarons", "method": {"name": "r²SCAN+U (U = 2.3 eV on Co), by Fröhlich's model and Feynman's solution of it, from the band masses, the Born charges and the vibrations at Γ", "program": "dft", "known_error": "In our tests on six simple semiconductors and halides, the electrons' coupling lay within 20% of the value that follows from measurements in five (listed by Devreese, arXiv:cond-mat/0004497) and was half of it in CuCl (whose measured phonon we took from memory), and holes, edges of d or f bands and compounds of Pb, Bi or Po weren't tested."}, "notes": ["Spin–orbit coupling is left out. Where an edge is made of the levels of As, other than s levels, it can change that carrier's mass severalfold, and the other values change with the mass.", "Masses are in electron masses, at the polar phonons' energy from each band edge, and α is the Fröhlich coupling. The model leaves out short-range forces, which can trap a carrier whatever its α.", "Here k is in the reciprocal vectors of the cell that is given.", "The remaining notes are on the crystal's structure and ground state.", "In a compound of low-spin Fe, Co or Ni without moments, the gap in r²SCAN+U can be too wide as well as too narrow."], "caution": "Some of these results are doubtful; see the notes after them.", "values": {"electron_frohlich_coupling": null, "electron_polaron_binding_meV": null, "electron_polaron_mass_m_e": null, "hole_frohlich_coupling": 2.52, "hole_polaron_binding_meV": 180, "hole_polaron_mass_m_e": 5.5, "mean_longitudinal_polar_phonon_meV": 69}, "structure": {"cell": {"a": 6.149, "c": 5.677}, "sites": [["Co", "4a", 0, 0, 0], ["As", "4a", 0, 0, 0.4877], ["O", "8b", 0, 0.1908, 0.7369], ["O", "8b", 0, 0.1927, 0.2533]], "relaxed_in": "r²SCAN+U (U = 2.3 eV on Co)", "starting_structure": "a calculated one from the Alexandria database"}, "ground_state": {"method": "r²SCAN+U", "program": "dft", "energy_above_hull_meV_per_atom": 29, "magnetic_order": "none"}, "notes_on_the_results": {"notes": ["ε∞ is 5.85 and ε₀ is 13.7, and 1/ε∞ − 1/ε₀, as a mean over directions, is 0.0974. The longitudinal polar modes that screen most lie between 35 and 101 meV.", "Electrons, at Γ: the conductivity mass is 0.47, and α uses ⟨√m⟩² = 0.47. Summed over the polar modes, α is 0.95, and with a mean phonon of 69 meV the length √(ħ/2mω) is 10.9 Å. The polaron is bound by 66.4 meV, and its mass is 0.56. None of these numbers for the electrons counts as a value, since in r²SCAN+U another valley at a point near k = (0, 0, 0.89), or a flat stretch of the band, lies within 0.05 eV of their edge, and the model leaves that out.", "Holes, at a point near k = (0, 0, 0.73): the conductivity mass is 3.3, and α uses ⟨√m⟩² = 3.3. Summed over the polar modes, α is 2.52, and with a mean phonon of 69 meV the length √(ħ/2mω) is 4.1 Å. The polaron is bound by 180 meV, and its mass is 5.5. So heavy a carrier, with so short a length, may really be a small polaron, which this model doesn't describe.", "The remaining notes are on the crystal's structure and ground state.", "Learned potentials relaxed some other structures of this formula and put them higher, and DFT didn't calculate them, so one may still be lower."]}, "run_times": {"this_property": ["r²SCAN+U DFPT Γ-point phonons, permittivity and Born charges with their ground state (12 atoms, 144 k-points, further k-points of its own for the field's response): 29 s on 16 vCPUs (AMD EPYC).", "r²SCAN+U single point with band energies, 5 runs (12 atoms, 7×7×7 k-mesh): from 10 s (bands at 5 k-points) to 19 s (bands at 49 k-points) on 4 vCPUs (AMD EPYC), summing to 70 s.", "Together these used 12 vCPU-minutes."]}}